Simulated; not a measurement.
{"formula": "MgSnF4", "space_group": "C2/c", "property": "Bader charges", "method": {"name": "r²SCAN, with Bader's analysis of the density", "program": "our DFT code", "known_error": "In our tests on over 100 crystals, our DFT code's and VASP's mean charges of an element differed by 0.01 e in the median, and by about 0.3 e at most, in perchlorates, where our DFT code's match a calculation with all the electrons."}, "notes": ["A Bader charge is not an oxidation state: in a salt it's usually smaller, and in an alloy it also counts how the atoms share the space.", "Our own script averages the atoms' charges, and gives any maximum of the density on a bond between two like atoms of a non-metal or metalloid to those atoms.", "The values leave out spin–orbit coupling.", "The remaining notes are on the crystal's structure and ground state.", "The gap of a halide in r²SCAN is typically 25 to 35% too narrow, by our tests."], "caution": "The crystal's structure or ground state is in some doubt; see the notes after the results.", "values": {"mean_charges_e": {"Mg": 1.8, "Sn": 1.68, "F": -0.87}, "mean_basin_volumes_Å3": {"Mg": 4.7, "Sn": 18.6, "F": 14.9}}, "structure": {"cell": {"a": 11.641, "b": 5.588, "c": 5.428, "beta": 109.65}, "sites": [["Mg", "4e", 0, 0.1736, 0.25], ["Sn", "4c", 0.25, 0.25, 0], ["F", "8f", 0.1007, 0.0724, 0.6237], ["F", "8f", 0.1268, 0.399, 0.2451]], "relaxed_in": "r²SCAN", "starting_structure": "a calculated one from the Alexandria database"}, "ground_state": {"method": "r²SCAN", "program": "our DFT code", "energy_above_hull_meV_per_atom": 133, "magnetic_order": "none"}, "notes_on_the_results": {"notes": ["The remaining notes are on the crystal's structure and ground state.", "Another structure of this formula, one from Alexandria in space group P-1, lies 105 meV per atom below the crystal."]}, "run_times": {"this_property": ["Our DFT code, r²SCAN single point with Bader charges (12 atoms, 216 k-points): 17 s on 4 vCPUs (AMD EPYC)."]}}